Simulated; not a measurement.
{"formula": "Fe14ZnAl", "space_group": "P4/mmm", "property": "magnetic moments under pressure", "method": {"name": "r²SCAN, from cells of slightly less and more volume with the shape and atoms relaxed, at 0 K", "program": "dft", "known_error": "In our tests of r²SCAN on three strongly magnetic metals, the net moment's fall with pressure was within 12% of the measured one in two of them, but three times too small in YFe₂, and in 29 crystals whose d ln m/d ln V was 1 or more, another meta-GGA found no magnetic order in half, and typically differed by a factor of two in the rest."}, "notes": ["The remaining notes are on the crystal's structure and ground state.", "r²SCAN puts the magnetic metals Cr, Fe and Co too low in energy beside many of their compounds, so one that has been made can seem unstable, most of all where that element is among its competing phases.", "r²SCAN can give a metal moments that are too large, or that the real one lacks, and can choose the wrong order."], "structure": {"cell": {"a": 5.766, "c": 5.726}, "sites": [["Fe", "1a", 0, 0, 0], ["Fe", "1c", 0.5, 0.5, 0], ["Fe", "2e", 0, 0.5, 0.5], ["Fe", "2f", 0, 0.5, 0], ["Fe", "8r", 0.249, 0.249, 0.244], ["Zn", "1b", 0, 0, 0.5], ["Al", "1d", 0.5, 0.5, 0.5]], "relaxed_in": "r²SCAN", "starting_structure": "a calculated one from the Alexandria database"}, "values": {"log_moment_slope_with_log_volume": 0.61, "hydrostatic_bulk_modulus_GPa": 165}, "ground_state": {"method": "r²SCAN", "program": "dft", "energy_above_hull_meV_per_atom": 13, "magnetic_order": "ferromagnetic"}, "notes_on_the_results": {"notes": ["With 2% less and more volume (steps of 0.02 in ln V), and the shape and atoms relaxed, in the same magnetic order, the pressure changes by +3.45 and −3.16 GPa, which is a bulk modulus of 165 GPa. Each 1% of volume changes a by 0.32% and c by 0.35%.", "The integral of the spin density's size, which is 2.55 μB per atom, changes by −1.24% when squeezed and by +1.20% when stretched, so d ln m/d ln V is 0.61. The net moment changes by −0.375 and +0.358 μB per formula unit."]}, "run_times": {"this_property": ["r²SCAN relaxation in a fixed cell, 7 runs (16 atoms, 432 k-points, spin-polarised): from 22 s (2 steps) to 70 s (3 steps) on 16 vCPUs, summing to 4.3 min."]}}